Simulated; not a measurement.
{"property": "binding of a point defect to a dislocation", "host": "BP", "host_structure": "zinc-blende", "dislocation": "30° Shockley partial", "burgers_vector": "1/6⟨112⟩, 1.85 Å long", "line": "⟨110⟩", "glide_plane": "{111}", "core": "P core", "form": "glide set, with its core atoms paired along the line", "defect": "As in place of P", "series": ["Substitutes for P, and its vacancy, at the 30° Shockley partial (P core) in BP, by defect", "As in place of P at the dislocations of BP, by dislocation"], "definition": "The defect's energy in the perfect crystal less that at its best place found at the core, each over the same cell without it, so that a positive value means attraction. The defect is defined by the atoms added and removed, and may take any shape. The main value has the Fermi level at the middle of each method's own gap, and on each side the charge that HSE06 makes stable there, among those found. The cores' own bands keep their filling.", "cell": "A periodic cell of 576 atoms, 12.8 Å long along the line, has two straight dislocations of opposite sign, joined by a ribbon of intrinsic stacking fault. Each lies 15 Å from the nearest other, and the cell was strained to cancel its mean stress, except along the line. The two cores are chemically unlike, and can carry opposite charges, which shifts each one's electrostatic potential. One dislocation takes the defect.", "method": "Plane-wave PAW DFT in our DFT code, at 0 K, with no vibrations or spin–orbit coupling. Every run has a cutoff of 330 eV (the middle of its fade, and below the program's default for many elements) and Gaussian smearing of 0.01 eV. r²SCAN relaxed the structures, at its own lattice. The values in HSE06 and a dielectric-dependent r²SCAN hybrid (11.4% exact exchange, which is 1/ε∞ in r²SCAN) are single points on those. Each supercell's energy follows our DFT code's search for lower electronic states, magnetic ones included. The reference is a perfect supercell of 576 atoms with the same length along the line. Forces are under 0.02 eV/Å, at the k-point (¼, ¼, ¼). Charged cells have Kumagai and Oba's correction, with r²SCAN's static permittivity (a mean of 8.8), and the two cells are aligned by the potential at the atoms farthest from the cores. A charge counts only where our own test finds its carriers bound to the defect, and not spread through the cell or along a core. A carrier that only a hybrid's own relaxation would trap is missed.", "search": "At the core the learned potential PET-MAD made 62 relaxations, from unlike sites and from random leaps. At each charge of the main search another learned potential relaxed 40 starts. DFT relaxed 21 structures: the lowest of those and some sites picked for their strain or bonding, and at other charges its own lowest and some with a bond opened. The perfect crystal was searched likewise, with 3 in DFT.", "known_errors": "This kind of calculation missed its small check against measurements. In Si, r²SCAN binds neutral O 44% and neutral B 90% more strongly than measured, and neutral Au 53% more weakly, though measurements average over sites. A weaker check of sites, mostly against images of nitride alloys, passed with 9 of 10: in eight cases in GaN, AlN and diamond (four from one experiment) r²SCAN puts the solute on the observed side of the core, as its size alone would, and in GaN it picks the dislocation that gathers more Al, but not the one that gathers more Mg. Binding energies in other hosts, and the charge levels, are unchecked. In 15 repeats, a cell with 1.8 times the atoms changed r²SCAN's binding by 0.025 eV (3%) on average, and by up to 0.08 eV (20%) for a charged dopant in GaAs. In 5, a longer line changed it by 0.016 eV (1%) on average. In 29 random cases, two searches from different seeds, one twice as wide and neither with exchanges of atoms, gave main values within 0.05 eV in 25. For a vacancy and an interstitial in SiC they differed by 0.6 and 0.7 eV (19 and 66%). In 6 cases the energy at some charge differed by over 0.1 eV, so the other charges and the levels are less sure. On 67 bindings in 14 semiconductors, r²SCAN in VASP differed by 0.024 eV (2%) on average, and at most by 0.18 eV (43%), for Cu in InP. That leaves out five in which VASP ended in another spin state, and those in which it gave no value. In 58 tests of r²SCAN, PBEsol and RPBE on small cells, these settings gave forces within 0.5% of those at 600 eV with the default cores.", "charge": {"at_the_core": 0, "in_the_perfect_crystal": 0}, "binding_energy_eV": {"r²SCAN": 0.2, "HSE06": 0.2, "dielectric-dependent r²SCAN hybrid": 0.2}, "by_charge": {"+2": {"r²SCAN at the core": "leaves holes in a band", "r²SCAN in the perfect crystal": "leaves holes in a band"}, "0": {"r²SCAN at the core": "4 B at 2.05–2.11 Å, 0.0 μB", "r²SCAN in the perfect crystal": "4 B at 2.04 Å, 0.0 μB", "binding_eV": {"r²SCAN": 0.2, "HSE06": 0.2}}, "−1": {"r²SCAN at the core": "3 B at 1.98–2.03 Å, 1.0 μB, but not stable while the clean core is neutral, so the core itself may hold these carriers", "r²SCAN in the perfect crystal": "not calculated"}, "−2": {"r²SCAN at the core": "4 B at 2.05–2.11 Å, 0.0 μB, but not stable while the clean core is neutral, so the core itself may hold these carriers", "r²SCAN in the perfect crystal": "leaves electrons in a band"}}, "charge_levels": {"about": "Transitions between the charges that count, in eV above the perfect crystal's valence edge, so with no shallow, hydrogen-like ones. HSE06 has only the charges that r²SCAN makes stable, or nearly so, in or near its gap, at the core or in the crystal. The core's are given only within the window in which the clean core stays neutral, as judged by the clean array's bands and by opening a bond to trap two carriers.", "r²SCAN": {"crystal's_gap": 1.42, "in_the_perfect_crystal": "none found", "window": [0.15, 1.15], "at_the_core": "none found", "binding_eV_with_the_Fermi_level_at_the_window's_ends": [0.2, 0.2]}, "HSE06": {"crystal's_gap": 1.96, "in_the_perfect_crystal": "none found", "window": [0.16, 1.68], "at_the_core": "none found", "binding_eV_with_the_Fermi_level_at_the_window's_ends": [0.2, 0.25]}}, "by_place": {"about": "r²SCAN's binding at each unlike place that it relaxed, with the charge 0 there and in the perfect crystal.", "columns": ["x from the core's middle (Å)", "y", "the clean site's volume (% over the crystal's)", "nearest atoms", "binding (eV)"], "rows": [[-1.5, 1.9, 6.7, "4 B at 2.05–2.11 Å", 0.2], [-1.5, 1.9, 5.8, "4 B at 2.04–2.12 Å", 0.19], [1.4, 1.9, 4.8, "4 B at 2.00–2.14 Å", 0.13], [-0.1, -0.9, 9.4, "3 B + 1 P at 1.98–2.43 Å", 0.05], [0.0, -0.9, 10.0, "3 B + 1 P at 1.98–2.43 Å", 0.05], [-8.9, 7.2, 0.0, "4 B at 2.03–2.04 Å", 0.0, "between the dislocations"], [0.9, -3.5, -5.1, "4 B at 1.98–2.04 Å", -0.19]]}, "structures_in_r²SCAN": {"about": "Of the main states. Atoms are given in Å from the guest, with z along the line, and at the core y normal to {111}. The crystal's nearest neighbours are 1.96 Å apart. A Löwdin charge depends on its basis, and suits only a comparison of the two places.", "clean_core": {"period_ang": 6.42, "in_6.42_ang_of_line": {"rings_of_3_4_5_or_7_atoms": {"5": 3}, "atoms_without_their_four_usual_neighbours": {"P bonded to 3 B and 1 P": 2}}, "shortest_and_longest_bonds_ang": {"B–P": [1.9, 2.08], "P–P": [2.35, 2.35]}, "least_and_greatest_bond_angle_deg": [92, 123]}, "at_the_core": {"ang_from_the_core's_middle": 2.4, "side": "away from the extra half-plane (stretched)", "clean_site's_Voronoi_volume_percent_over_the_crystal's": 6.7, "clean_site's_neighbours": {"B": 4}, "nearest_atoms": "4 B at 2.05–2.11 Å", "ang_off_its_site": 0.01, "host_atoms_that_moved_over_0.3_bonds": 0, "Lowdin_charge_e": 0.6, "moment_added_to_the_cell_muB": 0.0, "atoms": ["As 0.00 0.00 0.00", "B -0.99 0.71 1.66", "B -1.00 0.71 -1.65", "B -0.20 -2.03 -0.37", "B 1.98 0.63 0.33", "P -1.15 -2.65 1.26", "P 2.94 -0.02 -1.20", "P -0.04 0.01 -3.21", "P -0.93 2.67 -1.54", "P -0.04 0.01 3.23", "P -2.86 0.05 1.54", "P 1.92 2.62 0.28", "P -0.92 2.67 1.69", "P -2.87 0.05 -1.68", "P 1.45 -2.82 -1.04", "P -1.27 -2.63 -1.93", "B 1.90 0.62 -2.89", "B -0.31 -1.95 2.92"]}, "in_the_perfect_crystal": {"nearest_atoms": "4 B at 2.04 Å", "ang_off_its_site": 0.0, "host_atoms_that_moved_over_0.3_bonds": 0, "Lowdin_charge_e": 0.65, "moment_added_to_the_cell_muB": 0.0, "relaxation_volume_from_the_cell's_pressure_ang3": 3.8, "atoms": ["As 0.00 0.00 0.00", "B -0.96 0.68 -1.66", "B -0.96 0.68 1.66", "B 1.92 0.68 0.00", "B 0.00 -2.04 0.00", "P 0.00 0.00 -3.22", "P 0.00 0.00 3.22", "P 2.79 0.00 -1.61", "P -2.79 0.00 -1.61", "P -0.93 2.63 -1.61", "P 1.86 2.63 0.00", "P 2.79 0.00 1.61", "P 0.93 -2.64 -1.61", "P -0.93 2.63 1.61", "P 0.93 -2.64 1.61", "P -1.86 -2.64 0.00", "P -2.79 0.00 1.62"]}}, "run_times": ["r²SCAN relaxation of the host alone in the dipole's cell, with a search for lower electronic states, in our DFT code (576 atoms): 23 s on one H100.", "a search of a defect's sites and shapes, with the learned potential PET-MAD, 2 runs (576 atoms): 248 to 382 s each on 16 vCPUs (AMD EPYC 9755).", "r²SCAN relaxation of the defect in the dipole's cell, with a search for lower electronic states, in our DFT code, 21 runs (576 atoms): 20 to 60 s each on one H100.", "relaxations with a learned potential, and not DFT, 7 runs (576 atoms): 2 to 8 s each on one shared H100.", "r²SCAN relaxation of the host after the guest has left, in the dipole's cell, with a search for lower electronic states, in our DFT code (576 atoms): 22 s on one H100.", "HSE06 single point of the defect in the dipole's cell, with a search for lower electronic states, in our DFT code, 2 runs (576 atoms): 36 to 39 s each on one H100.", "HSE06 single point of the host alone in the dipole's cell, with a search for lower electronic states, in our DFT code (576 atoms): 33 s on one H100.", "r²SCAN relaxation of carriers that the clean core traps, in the dipole's cell, with a search for lower electronic states, in our DFT code, 2 runs (576 atoms): 20 to 26 s each on one H100.", "HSE06 single point of carriers that the clean core traps, in the dipole's cell, with a search for lower electronic states, in our DFT code (576 atoms): 36 s on one H100.", "dielectric-dependent r²SCAN hybrid single point of the defect in the dipole's cell, with a search for lower electronic states, in our DFT code (576 atoms): 56 s on one H100.", "dielectric-dependent r²SCAN hybrid single point of the host alone in the dipole's cell, with a search for lower electronic states, in our DFT code (576 atoms): 44 s on one H100.", "r²SCAN relaxation of the host alone in the perfect supercell, with a search for lower electronic states, in our DFT code (576 atoms): 20 s on one H100.", "r²SCAN relaxation of the defect in the perfect supercell, with a search for lower electronic states, in our DFT code, 3 runs (576 atoms): 19 to 34 s each on one H100.", "HSE06 single point of the defect in the perfect supercell, with a search for lower electronic states, in our DFT code (576 atoms): 36 s on one H100.", "HSE06 single point of the host alone in the perfect supercell, with a search for lower electronic states, in our DFT code (576 atoms): 32 s on one H100.", "dielectric-dependent r²SCAN hybrid single point of the defect in the perfect supercell, with a search for lower electronic states, in our DFT code (576 atoms): 44 s on one H100.", "dielectric-dependent r²SCAN hybrid single point of the host alone in the perfect supercell, with a search for lower electronic states, in our DFT code (576 atoms): 41 s on one H100."]}